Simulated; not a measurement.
{"formula": "Ag6Te2Se", "space_group": "C2/m", "property": "lattice thermal conductivity", "of": {"temperature_K": 300}, "method": {"name": "harmonic phonons by finite displacements in r²SCAN", "program": "Our DFT code for the forces and phonopy 4.13 for the interpolation, with our own scripts for the force constants and sums", "known_error": "In our tests of r²SCAN, 11 of 136 crystals with a measured structure had an imaginary mode, and in 7 crystals whose lowest mode was at 20i to 73i cm⁻¹, VASP's lay within 9 cm⁻¹ of it."}, "notes": ["The electrons are smeared by 0.15 eV, which weakens any anomaly that comes from the Fermi surface.", "In a metal an imaginary mode can depend on the functional: in our test on a compound without moments, one of about 70i cm⁻¹ in r²SCAN was a real 75 in PBEsol.", "The k-points can move a metal's low modes far: in our tests a denser mesh raised one by half in one metal, and made a large imaginary one real in another.", "Wavevectors q are in the reciprocal axes of the conventional cell.", "The values leave out spin–orbit coupling.", "The remaining notes are on the crystal's structure and ground state.", "r²SCAN puts Cu's and Ag's filled d levels too high, so such a compound's gap is typically 0.6 to 1.1 eV too narrow, and can close."], "values": {"conductivity_W_per_m_K": null}, "structure": {"cell": {"a": 14.852, "b": 6.236, "c": 4.807, "beta": 107.61}, "sites": [["Ag", "4g", 0, 0.2439, 0], ["Ag", "8j", 0.1613, 0.2377, 0.7622], ["Te", "4i", 0.3314, 0, 0.7487], ["Se", "2c", 0, 0, 0.5]], "relaxed_in": "r²SCAN", "starting_structure": "a calculated one from the Alexandria database"}, "ground_state": {"method": "r²SCAN", "program": "our DFT code", "energy_above_hull_meV_per_atom": 32, "magnetic_order": "none"}, "notes_on_the_results": {"notes": ["No conductivity was calculated, since the Boltzmann equation needs every phonon to be real.", "There are imaginary modes at 4 of the 6 wavevectors that were calculated. The lowest calculated mode is 22i cm⁻¹ at q = (1/2, 1/2, 1/2). It has 75% of its kinetic energy on Ag and 17% on Te. Ag moves furthest. So the crystal, as calculated, would probably distort at 0 K, unless zero-point motion prevents it. Heat can make such a structure stable, which harmonic phonons can't show."]}, "run_times": {"this_property": ["Our DFT code, r²SCAN single point, 130 runs: from 13 s (9 atoms, 384 k-points) to 2.9 min (18 atoms, 420 k-points) on 16 vCPUs (AMD EPYC), summing to 3.2 h.", "phonopy, phonon spectrum and thermal properties from given force constants (9 atoms): 1 s on 4 vCPUs (AMD EPYC).", "phonopy, phonon density of states from given force constants (9 atoms): 1 s on 4 vCPUs (AMD EPYC).", "Together these used 52 vCPU-hours."]}}